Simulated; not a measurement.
{"formula": "Rh2PdIn3", "space_group": "P-3m1", "property": "optical response and colour of a metal", "method": {"name": "r²SCAN", "program": "dft", "known_error": "In our tests on 21 metals, its reflectance near 633 nm missed the measured one by 4 percentage points in the median, but by 19 to 28 in copper, TiN and AuAl₂, and in an earlier test by 38 in VN."}, "notes": ["The spectrum is that of independent particles, without local fields or spin–orbit coupling. The free electrons' damping isn't calculated, but taken as 0.1 eV. The transitions between bands are smeared by 0.1 eV, and their lifetimes, which would smooth peaks and dips, are left out.", "A reflectance is a flat surface's at normal incidence, and the colour is that of its mirror reflection in daylight. They and ε are means over polarisations. The film is free-standing and has that mean ε, and the sunlight is AM1.5G. The sphere is far smaller than the wavelength, and a value for a range is a mean over photon energy.", "The lowest plasmon is taken as the first energy at which ε₁ rises through zero with an ε₂ under 2, or under 5 if that zero is sharp. The strongest peak of energy loss can lie far higher. Over 8 eV ε₁ often grazes zero, so the plasmon can be many eV wide, and another zero could have counted. Its energy hasn't been tested against measurement."], "caution": "The crystal's structure or ground state is in some doubt; see the notes after the results.", "structure": {"cell": {"a": 4.557, "c": 11.195}, "sites": [["Rh", "1a", 0, 0, 0], ["Rh", "1b", 0, 0, 0.5], ["Rh", "2d", "1/3", "2/3", 0.165], ["Pd", "2d", "1/3", "2/3", 0.6697], ["In", "2c", 0, 0, 0.2484], ["In", "2d", "1/3", "2/3", 0.417], ["In", "2d", "1/3", "2/3", 0.9186]], "relaxed_in": "r²SCAN", "starting_structure": "a calculated one from the Alexandria database"}, "values": {"unscreened_plasma_energy_of_free_electrons_eV": 4.81, "least_unscreened_plasma_energy_over_polarisations_eV": 4.48, "polarisation_of_plasmon_and_onset": "none, as they are those of the mean ε", "lowest_plasmon_eV": 12.09, "interband_onset_eV": null, "reflectance_percent": {"450 nm": 36, "550 nm": 43, "633 nm": 48, "650 nm": 48}, "permittivity_at_633_nm": {"ε1": -1.7, "ε2": 11}, "interband_ε2": {"0.5 eV": 85, "0.75 eV": 23, "1 eV": 12, "1.25 eV": 9.7, "1.5 eV": 9.1, "2 eV": 11, "3 eV": 9.7, "5 eV": 9.9}, "plasmonic_quality_−ε1/ε2_at_633_nm": 0.15, "colour_CIELAB": {"L*": 72, "a*": 4, "b*": 8, "C*": 9}, "sunlight_absorbed_by_an_opaque_piece_percent": 41, "daylight_through_a_10_nm_film_percent": 42, "width_of_hyperbolic_range_eV": 0.0, "absorption_of_a_small_sphere_in_water_um2_per_um3": {"400 to 700 nm": 23, "700 to 1350 nm": 9.1}, "mean_interband_ε2_from_800_to_2500_nm": 21}, "ground_state": {"method": "r²SCAN", "program": "dft", "energy_above_hull_meV_per_atom": 24, "magnetic_order": "none"}, "notes_on_the_results": {"notes": ["The free electrons' plasma energy is 4.81 eV (5.0 across c and 4.5 along c). The mean ε₁ first rises through zero at 2.37 eV, but with an ε₂ of 8.4 that is too damped to count as a plasmon. The lowest zero that is sharp, or has little loss, is the plasmon at 12.09 eV.", "Up to 8 eV, the mean ε₂ of the transitions between bands has local peaks of 10 at 4.9 eV and 10 at 6.6 eV. It is already over 1 at 0.3 eV, the lowest energy that is looked at, so no onset is given. A clear window, in which it stays under 1 just above the plasmon, is looked for only where the plasmon lies under 5 eV.", "Between 0.5 and 5 eV, a small sphere of it in water absorbs with its most prominent peak at 3.69 eV, where its cross-section for each volume is 37 μm² per μm³ and ε is 1.3 + 7.1i for the polarisation that absorbs most. The sphere's plasmon needs ε₁ near −3.5 and a small ε₂.", "The remaining notes are on the crystal's structure and ground state.", "Another structure of this formula, one from Alexandria in space group P4/mmm, lies 14 meV per atom below the crystal."]}, "run_times": {"this_property": ["r²SCAN single point with independent-particle optics (12 atoms, 400 k-points, 183 bands, k·p interpolation between the k-points): 3.3 min on 4 vCPUs (Intel Xeon)."]}}